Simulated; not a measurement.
{"material": "amorphous SiO₂/largely crystalline HfO₂ with an oxide layer of 50% Dy and 50% Ti", "family": "dipole layers between amorphous silica and largely crystalline hafnia", "design": {"dopant": "Dy", "codopant": "Ti", "share": 50}, "added_cations_1e14_per_cm2": {"Dy": 3.63, "Ti": 3.63}, "method": "Learned potentials made this structure. NEP89 quenched the two films, and PET-MAD relaxed them, and then, with every mass set to 25 u, melted the middle of the stack at 5000 K, held it at 3200 K for 4.5 ps, cooled it to 1400 K in 9 ps and then to 100 K, and relaxed it. r²SCAN in our DFT code at 500 eV (PAW, Γ point, dipole correction) then relaxed it for up to 12 steps, towards 0.12 eV/Å. Atoms tagged 0 stayed where the potentials put them, and those tagged 2 moved as one body. The undoped stacks' and crystalline oxides' values were calculated beforehand in our DFT code, with the same PAW files. A threshold shift is the vacuum step of a blank, which is the same stack with a layer of HfO₂, less this stack's. The learned potential is poor for open 4f shells, so it melted Y in place of Dy, and only the DFT relaxation tells the two apart. There Dy is trivalent, with its 4f electrons held in the core, so their levels are left out of the gap.", "check_against_measurements": "This method missed its check: for six elements, differences between mean shifts were 0.32 V off, where 0.25 was allowed and predicting no change gives 0.44. That supports a large change's direction, and not its size. The other quantities are unchecked. Measured with Dy alone, in other stacks: about −0.25 V from a 1 nm cap, of which an unknown share reached the interface (Van Elshocht et al., Journal of Vacuum Science and Technology B 27, 209, 2009). Measured with Ti alone, in other stacks: about +0.25 V for 1 nm of its oxide (Maeng et al., Applied Physics Letters 96, 082905, 2010).", "limits": "There is no silicon channel, gate metal or fixed charge, and the layer was put at the interface by hand. The potentials have no explicit long-range electrostatics. PET-MAD's energies favour large dipoles more than r²SCAN's do, so it probably exaggerates differences between layers. The slab's free faces can set its gap. The melt's height is fixed by an assumed volume for each oxide, which the added thickness mostly repeats.", "note": "This is one small glass. Its step scatters from glass to glass by 0.6 to 1.2 V, depending on the layer, so only the mean of many is a prediction. A state's shares are as our DFT code divides it among the atoms, and another division would give other shares.", "caution": "Some of these results are doubtful; see the notes after them.", "zero_of_the_shifts": "The blank only adds HfO₂ to HfO₂, which should shift nothing, yet its vacuum step lies 0.26 ± 0.05 V from that of the stack with no layer, for an unknown cause. So the zero of these shifts is unsure by about that much, and those from the blank were mostly more negative than the measured ones. This layer's mean shift is negative from the blank and positive from the stack with no layer, so the calculation doesn't show which way it moves a threshold.", "threshold_shift_of_all_cells_V": {"mean": -0.219, "standard_error": 0.068, "cells": 127, "mean_from_the_stack_with_no_layer": 0.053}, "r2SCAN": {"vacuum_step_hafnia_less_silica_eV": -1.854, "slab_gap_eV": 3.103, "highest_filled_state_shares": {"Si": 0.04, "O": 0.95, "Hf": 0.0, "Dy": 0.01, "Ti": 0.0}, "lowest_empty_state_shares": {"Si": 0.0, "O": 0.18, "Hf": 0.02, "Dy": 0.0, "Ti": 0.78}, "threshold_shift_V": -0.167, "largest_force_left_eV_per_angstrom": 0.083, "dopants": {"Dy": {"effective_coordination_number": 4.85, "oxygen_bond_angstrom": 2.229, "share_of_its_oxygens_on_Si": 0.24, "share_of_its_oxygens_on_Hf": 0.65}, "Ti": {"effective_coordination_number": 3.95, "oxygen_bond_angstrom": 1.836, "share_of_its_oxygens_on_Si": 0.29, "share_of_its_oxygens_on_Hf": 0.43}}, "Si_O_Si_bridges": 45, "oxygens_on_one_Si": 7, "O_O_bonds": 0}, "structure_from_the_learned_potentials": {"cell_angstrom": [10.5, 10.5, 29.0], "elements": "Si O O Si O O Si O O O O O O O O O O O Si Si O Si O O O O Si Si O O Si O O Si Si O Si O Si Si O O O O Si Si O O O O O O O Si Si O O O Si Si Si O O Si O O O Si O O O Si O Hf Hf O Hf O O O Hf O O Hf O O O O O O Hf Hf Hf O O O O Hf O Hf Hf O O Hf Hf O O Hf O Hf Hf O Hf O Hf O Hf O O O O O Hf O O Hf O O O Hf O O O O O O O O O O O Hf O Hf Dy O O O Ti O Dy Ti O O Dy O O Ti O O O O Dy Ti O O", "tags": "1101100101110010011011110110010001000101000001111001001000110110100010101112221221122122211212112222111212211222211211112211221211212112212211121111111111111111111111", "positions_angstrom": [[4.256, 10.247, 11.563], [3.133, 6.522, 9.844], [6.627, 9.704, 5.392], [9.815, 1.093, 11.05], [8.079, 6.51, 11.906], [6.718, 4.893, 7.586], [4.509, 2.993, 8.299], [5.889, 2.913, 9.152], [7.6, 8.615, 7.683], [10.182, 0.902, 12.64], [5.549, 5.635, 11.635], [5.76, 0.404, 11.84], [5.556, 5.339, 5.248], [1.045, 4.351, 5.909], [4.128, 9.933, 9.943], [8.348, 3.036, 8.249], [1.243, 9.675, 5.523], [7.459, 4.625, 10.232], [1.637, 6.386, 10.792], [0.204, 8.68, 6.299], [3.989, 9.002, 12.519], [7.232, 10.389, 11.464], [4.093, 3.633, 12.321], [1.2, 7.94, 10.252], [4.457, 6.346, 7.368], [8.133, 1.252, 11.181], [4.159, 5.26, 12.409], [7.862, 9.688, 6.468], [9.864, 2.401, 6.212], [1.012, 5.012, 10.039], [4.021, 10.445, 8.408], [7.293, 3.114, 5.8], [2.915, 6.08, 5.275], [0.954, 3.419, 9.892], [3.371, 5.82, 8.431], [4.822, 3.277, 6.719], [7.117, 3.914, 8.829], [10.291, 10.29, 10.186], [1.555, 5.878, 6.165], [6.936, 6.041, 10.896], [3.652, 4.265, 8.848], [3.831, 10.454, 5.288], [1.917, 5.953, 7.746], [3.85, 1.557, 8.498], [6.113, 4.17, 6.247], [2.88, 2.494, 12.341], [6.686, 7.082, 9.695], [0.326, 6.364, 11.918], [3.338, 0.999, 11.988], [1.891, 1.73, 6.141], [5.171, 9.845, 7.427], [2.372, 2.438, 13.905], [8.015, 0.734, 6.957], [0.844, 2.901, 6.645], [9.464, 5.822, 12.557], [9.223, 9.119, 5.79], [2.683, 10.059, 7.573], [0.941, 3.118, 8.259], [0.058, 8.785, 9.518], [7.651, 8.308, 9.253], [2.395, 0.167, 6.086], [2.762, 6.093, 12.149], [9.738, 7.492, 16.465], [8.362, 2.306, 6.778], [2.016, 2.899, 11.032], [4.749, 7.971, 5.369], [0.517, 7.113, 5.907], [4.431, 6.442, 5.754], [9.162, 7.962, 9.668], [0.293, 8.938, 7.906], [10.189, 2.494, 10.372], [5.069, 9.499, 5.828], [7.764, 7.325, 20.025], [6.605, 2.296, 19.58], [3.905, 7.371, 18.203], [3.762, 9.144, 21.932], [4.88, 7.395, 22.221], [6.245, 0.392, 23.693], [8.033, 5.811, 18.02], [3.761, 5.649, 21.933], [4.877, 0.394, 22.218], [7.682, 1.507, 14.248], [7.975, 9.657, 12.714], [7.543, 9.138, 23.322], [3.762, 2.146, 21.931], [5.352, 5.635, 17.954], [9.013, 5.641, 21.933], [6.289, 2.138, 21.735], [8.687, 0.388, 23.744], [7.952, 8.998, 18.122], [9.238, 7.407, 18.496], [2.295, 9.142, 23.326], [1.425, 5.591, 19.663], [3.438, 3.896, 23.745], [4.185, 7.203, 16.119], [5.215, 3.957, 20.018], [8.687, 3.887, 23.743], [4.877, 3.897, 22.219], [8.692, 7.39, 23.75], [7.54, 2.138, 23.319], [3.665, 0.274, 17.885], [6.362, 3.871, 14.554], [2.543, 2.307, 17.591], [2.292, 2.145, 23.321], [5.361, 5.501, 15.715], [0.996, 3.895, 23.695], [9.014, 9.138, 21.932], [1.38, 9.139, 19.609], [2.489, 7.421, 19.797], [10.131, 7.39, 22.224], [10.127, 3.89, 22.22], [1.043, 9.133, 21.742], [7.542, 5.639, 23.322], [10.416, 0.397, 20.085], [6.632, 8.987, 19.613], [3.444, 7.397, 23.752], [1.19, 2.147, 19.559], [9.216, 4.297, 16.219], [2.5, 0.436, 19.586], [7.776, 3.936, 19.721], [6.291, 9.136, 21.738], [6.25, 7.39, 23.695], [3.922, 3.858, 18.357], [2.829, 5.586, 18.122], [6.246, 3.893, 23.693], [2.292, 5.645, 23.325], [0.075, 9.208, 18.064], [1.039, 2.138, 21.737], [7.597, 2.226, 17.728], [9.247, 4.009, 18.214], [6.29, 5.64, 21.737], [5.073, 9.41, 18.395], [1.04, 5.639, 21.739], [10.451, 3.859, 20.096], [10.323, 2.238, 18.097], [3.438, 0.396, 23.743], [9.012, 2.137, 21.929], [2.459, 3.748, 19.819], [1.001, 7.389, 23.7], [0.996, 0.394, 23.694], [7.302, 0.426, 19.836], [6.62, 5.675, 19.569], [5.199, 7.334, 19.96], [10.128, 0.389, 22.22], [7.349, 3.198, 12.776], [4.201, 0.935, 15.946], [0.031, 5.645, 18.281], [7.148, 9.589, 10.088], [2.534, 1.754, 15.673], [10.48, 7.494, 20.111], [3.243, 7.708, 14.045], [8.924, 0.262, 13.844], [4.37, 5.77, 13.94], [7.075, 6.374, 15.528], [6.175, 2.231, 15.935], [4.592, 3.702, 16.432], [1.381, 8.293, 14.89], [0.389, 9.026, 16.09], [4.956, 1.824, 18.546], [9.512, 10.102, 15.445], [1.566, 0.364, 16.013], [9.103, 4.238, 12.575], [9.041, 0.427, 18.265], [8.825, 5.994, 15.706], [9.496, 6.309, 14.095], [2.624, 8.984, 17.802]]}, "structure_after_r2SCAN": {"cell_angstrom": [10.5, 10.5, 29.0], "elements": "Si O O Si O O Si O O O O O O O O O O O Si Si O Si O O O O Si Si O O Si O O Si Si O Si O Si Si O O O O Si Si O O O O O O O Si Si O O O Si Si Si O O Si O O O Si O O O Si O Hf Hf O Hf O O O Hf O O Hf O O O O O O Hf Hf Hf O O O O Hf O Hf Hf O O Hf Hf O O Hf O Hf Hf O Hf O Hf O Hf O O O O O Hf O O Hf O O O Hf O O O O O O O O O O O Hf O Hf Dy O O O Ti O Dy Ti O O Dy O O Ti O O O O Dy Ti O O", "tags": "1101100101110010011011110110010001000101000001111001001000110110100010101112221221122122211212112222111212211222211211112211221211212112212211121111111111111111111111", "positions_angstrom": [[4.326, 10.33, 11.534], [3.176, 6.57, 9.814], [6.627, 9.704, 5.392], [9.858, 1.192, 10.961], [8.033, 6.479, 11.911], [6.718, 4.893, 7.586], [4.509, 2.993, 8.299], [5.888, 2.923, 9.158], [7.6, 8.615, 7.683], [10.267, 1.009, 12.539], [5.478, 5.759, 11.468], [5.81, 0.515, 11.778], [5.556, 5.339, 5.248], [1.045, 4.351, 5.909], [4.146, 9.963, 9.942], [8.348, 3.036, 8.249], [1.243, 9.675, 5.523], [7.453, 4.619, 10.25], [1.663, 6.491, 10.704], [0.204, 8.68, 6.299], [4.143, 9.054, 12.46], [7.269, 10.466, 11.425], [4.068, 3.72, 12.101], [1.32, 8.078, 10.176], [4.457, 6.346, 7.368], [8.181, 1.308, 11.096], [4.122, 5.332, 12.256], [7.862, 9.688, 6.468], [9.864, 2.401, 6.212], [1.084, 5.051, 10.026], [4.021, 10.445, 8.408], [7.293, 3.114, 5.8], [2.915, 6.08, 5.275], [0.956, 3.474, 9.849], [3.371, 5.82, 8.431], [4.822, 3.277, 6.719], [7.117, 3.914, 8.829], [10.366, 10.414, 10.096], [1.555, 5.878, 6.165], [6.921, 6.081, 10.843], [3.652, 4.265, 8.848], [3.831, 10.454, 5.288], [1.917, 5.953, 7.746], [3.85, 1.557, 8.498], [6.113, 4.17, 6.247], [2.895, 2.561, 12.196], [6.774, 7.094, 9.62], [0.289, 6.564, 11.693], [3.392, 1.046, 12.028], [1.891, 1.73, 6.141], [5.171, 9.845, 7.427], [2.32, 2.683, 13.721], [8.015, 0.734, 6.957], [0.844, 2.901, 6.645], [9.541, 5.955, 12.452], [9.223, 9.119, 5.79], [2.683, 10.059, 7.573], [0.941, 3.118, 8.259], [0.109, 8.874, 9.51], [7.704, 8.36, 9.252], [2.395, 0.167, 6.086], [2.712, 6.179, 12.085], [9.892, 7.822, 16.164], [8.362, 2.306, 6.778], [2.033, 2.797, 10.862], [4.749, 7.971, 5.369], [0.517, 7.113, 5.907], [4.431, 6.442, 5.754], [9.21, 8.071, 9.729], [0.293, 8.938, 7.906], [10.135, 2.643, 10.351], [5.069, 9.499, 5.828], [7.963, 7.631, 19.695], [6.794, 2.575, 19.22], [4.095, 7.634, 17.876], [3.988, 9.448, 21.572], [5.106, 7.7, 21.861], [6.471, 0.697, 23.334], [8.206, 6.143, 17.661], [3.987, 5.954, 21.573], [5.103, 0.699, 21.859], [7.776, 1.704, 14.029], [8.024, 9.759, 12.682], [7.769, 9.442, 22.962], [3.988, 2.451, 21.571], [5.539, 5.906, 17.62], [9.239, 5.946, 21.573], [6.515, 2.443, 21.375], [8.913, 0.693, 23.384], [8.129, 9.285, 17.769], [9.427, 7.717, 18.184], [2.521, 9.447, 22.966], [1.598, 5.873, 19.301], [3.664, 4.201, 23.385], [4.33, 7.434, 15.812], [5.421, 4.251, 19.676], [8.913, 4.191, 23.383], [5.103, 4.202, 21.859], [8.918, 7.695, 23.39], [7.766, 2.442, 22.96], [3.831, 0.52, 17.545], [6.53, 4.112, 14.28], [2.705, 2.62, 17.31], [2.518, 2.449, 22.961], [5.536, 5.727, 15.421], [1.222, 4.2, 23.335], [9.24, 9.442, 21.572], [1.595, 9.415, 19.279], [2.698, 7.693, 19.466], [10.357, 7.694, 21.864], [10.353, 4.194, 21.86], [1.269, 9.438, 21.382], [7.768, 5.944, 22.962], [10.612, 0.72, 19.722], [6.826, 9.287, 19.247], [3.67, 7.702, 23.392], [1.375, 2.439, 19.197], [9.253, 4.563, 15.888], [2.69, 0.714, 19.233], [7.965, 4.231, 19.357], [6.517, 9.441, 21.378], [6.476, 7.695, 23.335], [4.097, 4.139, 18.052], [3.005, 5.855, 17.783], [6.472, 4.198, 23.333], [2.518, 5.95, 22.965], [0.25, 9.479, 17.793], [1.265, 2.443, 21.377], [7.769, 2.505, 17.387], [9.419, 4.29, 17.855], [6.516, 5.945, 21.377], [5.252, 9.677, 18.038], [1.266, 5.943, 21.379], [10.647, 4.165, 19.737], [10.509, 2.553, 17.729], [3.664, 0.701, 23.384], [9.238, 2.442, 21.569], [2.65, 4.039, 19.51], [1.227, 7.694, 23.34], [1.222, 0.699, 23.335], [7.504, 0.715, 19.47], [6.822, 5.972, 19.223], [5.406, 7.622, 19.611], [10.354, 0.694, 21.86], [7.561, 3.382, 12.551], [4.327, 1.221, 15.629], [0.205, 5.934, 17.905], [7.15, 9.624, 10.078], [2.646, 2.022, 15.439], [10.7, 7.76, 19.772], [3.247, 7.783, 13.859], [8.996, 0.428, 13.732], [4.359, 5.811, 13.783], [7.194, 6.696, 15.155], [6.309, 2.453, 15.648], [4.766, 3.942, 16.146], [1.434, 8.671, 14.533], [0.533, 9.332, 15.835], [5.134, 2.076, 18.224], [9.613, 10.489, 15.404], [1.737, 0.616, 15.885], [9.356, 4.355, 12.532], [9.229, 0.726, 17.864], [8.91, 6.301, 15.488], [9.683, 6.582, 13.92], [2.804, 9.229, 17.469]]}, "notes_on_the_results": {"known_limit": "Where our DFT code holds a lanthanide's 4f shell in the core, it uses pslibrary's PAW files with an added f projector. That projector was set by agreement with VASP, so a repeat in VASP isn't wholly independent. "}, "run_times": ["melt and quench of 2 cells with the learned potential PET-MAD, 64 runs (166 atoms): 2,446 to 5,198 s each on 4 vCPUs (AMD EPYC, Intel Xeon).", "r²SCAN relaxation in our DFT code, 127 runs (166 atoms): 114 to 1,018 s each on 16 vCPUs (AMD EPYC, Intel Xeon).", "HSE06 single point in our DFT code, 4 runs (166 atoms): 541 to 1,932 s each on 16 vCPUs (AMD EPYC, Intel Xeon)."]}